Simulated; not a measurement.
{"formula": "Nb5Ru6Sb", "space_group": "Immm", "property": "electric field gradients and quadrupole couplings", "method": {"name": "r²SCAN", "program": "dft", "known_error": "In our tests on 74 crystals, 83 quadrupole couplings of various elements lay typically 10% from the measured ones, and within 25% four times in five, though small ones can be far off."}, "notes": ["The gradients are for atoms at rest. Vzz is the tensor's principal value of largest size. A coupling is the size of eQVzz/h, for the isotope's tabulated quadrupole moment Q (Stone, IAEA, INDC(NDS)-0833, 2021). A site's number counts its element's sites in the structure's order.", "Spin–orbit coupling is left out, which can move the gradients at and beside Sb. In our tests it moved some heavy elements' by next to nothing, and Bi's in Bi₂Se₃ by over half."], "caution": "Some of these results are doubtful; see the notes after them.", "structure": {"cell": {"a": 4.321, "b": 6.898, "c": 12.767}, "sites": [["Nb", "2a", 0, 0, 0], ["Nb", "4i", 0, 0, 0.3202], ["Nb", "4j", 0.5, 0, 0.1446], ["Ru", "4h", 0, 0.2232, 0.5], ["Ru", "8l", 0, 0.2662, 0.1698], ["Sb", "2d", 0.5, 0, 0.5]], "relaxed_in": "r²SCAN", "starting_structure": "a calculated one from the Alexandria database"}, "values": {"sites": {"Nb1": {"Vzz_1e21_V_per_m2": 5.08, "asymmetry": 0.63, "isotope": "93Nb", "quadrupole_coupling_size_MHz": 39.3, "highest_NQR_line_MHz": 6.33}, "Nb2": {"Vzz_1e21_V_per_m2": -4.21, "asymmetry": 0.11, "isotope": "93Nb", "quadrupole_coupling_size_MHz": 32.6, "highest_NQR_line_MHz": 5.43}, "Nb3": {"Vzz_1e21_V_per_m2": 1.97, "asymmetry": 0.35, "isotope": "93Nb", "quadrupole_coupling_size_MHz": 15.3, "highest_NQR_line_MHz": 2.52}, "Ru1": {"Vzz_1e21_V_per_m2": 1.79, "asymmetry": 0.8, "isotope": "101Ru", "quadrupole_coupling_size_MHz": 19.9, "highest_NQR_line_MHz": 5.44}, "Ru2": {"Vzz_1e21_V_per_m2": 4.74, "asymmetry": 0.26, "isotope": "101Ru", "quadrupole_coupling_size_MHz": 52.7, "highest_NQR_line_MHz": 15.6}, "Sb": {"Vzz_1e21_V_per_m2": -4.75, "asymmetry": 0.04, "Vzz_axis": "along a", "isotope": "121Sb", "quadrupole_coupling_size_MHz": 62.4, "highest_NQR_line_MHz": 18.7}}}, "ground_state": {"method": "r²SCAN", "program": "dft", "energy_above_hull_meV_per_atom": 75, "magnetic_order": "none"}, "notes_on_the_results": {"notes": ["By Löwdin's projections, Sb's p orbital along the axis of Vzz holds 1.13 electrons, and the two across it 1.10 each on average. These counts move charge from anions to cations, so they compare only between sites with like neighbours, and to about 0.03 electron. In our tests an imbalance of under 0.2 electron followed the gradient poorly.", "At Nb1, Nb2, Nb3, Ru1 and Ru2, a coarser mesh of k-points may change the gradient by up to a quarter, or by 0.04 × 10²¹ V/m² where it is small.", "Where the asymmetry is near 1, Vzz's sign and axis say little."]}, "run_times": {"this_property": ["r²SCAN single point with electric field gradients, 2 runs (12 atoms): 7 s (480 k-points) and 10 s (1,080 k-points) on 16 vCPUs (AMD EPYC).", "r²SCAN single point (12 atoms, 480 k-points): 11 s on 16 vCPUs (AMD EPYC).", "Together these used 7.5 vCPU-minutes."]}}